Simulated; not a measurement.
{"formula": "Pd2RhSb", "space_group": "F-43m", "property": "orbital make-up of the electronic states", "method": {"name": "r²SCAN, with Löwdin's projections of the states", "program": "our DFT code", "known_error": "In our tests on 61 crystals, our DFT code and VASP agreed within 0.05 eV on a centre and 1 point on a share nine times in ten, but another choice of orbitals often changes a share by 10 to 60% of itself, and typically moves a centre by 0.1 eV, or by 0.3 for an early metal's d and 0.7 for a metal's p."}, "notes": ["Our DFT code projects the states on free atoms' orbitals, made orthogonal by Löwdin's method, and our own script averages over energy, so counts and shares are approximate.", "A shell's centre is the mean energy of the middle 80% of its filled states, over all its element's atoms, and its marks are the means around their 10% and 90% points. Its count includes its share of the bonds, so a formally empty shell has one too.", "Energies are from the Fermi level, and states are counted down to −12 eV, or −17 for Sb 5s and Sb 5p. A shell may have gaps between its marks, so its centre is a mean and needn't be a level. Weight in a distant band can pull a mark far out, and the centre too.", "Densities of states are of both spins, and are converged to about 5%, except beside narrow peaks and in dips. Those at the Fermi level are averaged over about 0.1 eV, so beside a steep edge they take in its tail.", "The rest of the states lies in shells that aren't named, such as most elements' outer s, or in no orbital, as between the atoms. Most metals' empty p shells aren't projected on, so their neighbours' counts and shares take in part of that weight.", "These states are calculated without spin–orbit coupling, which would split Sb 5p."], "structure": {"cell": {"a": 6.33}, "sites": [["Pd", "4a", 0, 0, 0], ["Pd", "4c", 0.25, 0.25, 0.25], ["Rh", "4b", 0.5, 0.5, 0.5], ["Sb", "4d", 0.75, 0.75, 0.75]], "relaxed_in": "r²SCAN", "starting_structure": "a calculated one from the Open Quantum Materials Database"}, "values": {"filled_shells": {"Pd 4d": {"electrons_per_atom": 9.4, "centre_eV": -2.96, "lower_mark_eV": -5.1, "upper_mark_eV": -1.1}, "Rh 4d": {"electrons_per_atom": 8.5, "centre_eV": -2.39, "lower_mark_eV": -4.9, "upper_mark_eV": -0.6}, "Sb 5s": {"electrons_per_atom": 1.5, "centre_eV": -10.64, "lower_mark_eV": -11.4, "upper_mark_eV": -5.0}, "Sb 5p": {"electrons_per_atom": 3.2, "centre_eV": -4.79, "lower_mark_eV": -6.5, "upper_mark_eV": -1.3}}, "states_at_the_fermi_level_per_eV_per_atom": 0.57, "mean_states_per_eV_per_atom_in_ranges_from_the_fermi_level": {"−1.5 to 0 eV": 1.14, "−0.3 to 0 eV": 0.64, "0 to 0.3 eV": 0.52, "0 to 1.5 eV": 0.44}, "shares_at_the_fermi_level_percent": {"Rh 4d": 43, "Pd 4d": 27, "Sb 5p": 18, "Sb 5s": 2, "the rest": 10}, "states_at_the_fermi_level_per_eV_per_atom_of_its_element": {"Pd 4d": 0.32, "Rh 4d": 0.99, "Sb 5s": 0.047, "Sb 5p": 0.41}}, "ground_state": {"method": "r²SCAN", "program": "our DFT code", "energy_above_hull_meV_per_atom": 78, "magnetic_order": "none"}, "notes_on_the_results": {"notes": ["Within 1.5 eV of the Fermi level the density of states, per eV and atom and averaged over about 0.1 eV, is highest (2.14) at −0.95 eV. It stays above half of that from −1.18 to −0.63 eV. Within 1.5 eV of the Fermi level it is lowest (0.28) at the upper end of that range."]}, "run_times": {"this_property": ["Our DFT code, r²SCAN single point with density of states (4 atoms, 10×10×10 k-mesh, 18×18×18 k-mesh for the density of states): 26 s on 4 vCPUs (Intel Xeon)."]}}